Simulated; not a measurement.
{"conductor": "W2N (fcc metal with ordered N in half of its octahedral holes)", "space_group": "I4_1/amd (141)", "shape": "a free-standing (001) film with both faces ending in W that, as cut, lies 0.14 Å above the next layer, of N", "atoms_in_the_bare_cut's_repeat": "W12N6", "nominal_thickness_nm_at_r²SCAN's_lattice": 1.18, "series": ["The (001) films of W2N (fcc metal with ordered N in half of its octahedral holes) with both faces ending in W that, as cut, lies 0.14 Å above the next layer, of N", "Conductors' bare films of about 1.15 nm in thickness"], "about": "The ballistic conductance counts the channels that are open along the current, with the atoms at rest. It's the most that this perfect periodic structure could pass, with ideal contacts, and isn't a resistivity: a real line conducts far less once it's longer than a mean free path, and roughness can scatter its surface's states most.", "method": "Plane-wave PAW DFT in VASP, in r²SCAN, PBEsol, RPBE and PBEsol+SOC, at 450 eV, with the datasets N and W_sv, about 15 Å of vacuum and no dipole correction. The structure is r²SCAN's, and in PBEsol and RPBE it's scaled evenly to that method's own bulk volume, without being relaxed again. PBEsol+SOC adds spin–orbit coupling to PBEsol's converged potential, without further self-consistency. The self-consistent run, which gives the work function, has a Gaussian smearing of 0.06 eV, and k-points that span 60 Å or more. In its fixed potential we took the bands and their slopes at 121 k-points in r²SCAN. Our own script then continued each level linearly across its cell of that mesh, found the chemical potential at 300 K, and averaged the number of open channels over the electrons' energies. The bulk's values are calculated likewise, along the same direction. The nominal thickness is that of a layer that holds the conductor's atoms at the bulk's mean volume for an atom. The excess energy is at 0 K, over as much of the bulk crystal as its atoms make. 1 fΩ m² is 10⁻¹⁵ Ω m², and one quantum is 77.5 µS.", "structure_found_by": "It's a flat cut through the crystal. It keeps r²SCAN's bulk lattice along its plane, in the shortest repeat. PBEsol relaxed all its atoms, both as cut and from a shaken start with no symmetry. The shaken one ended no lower, to within 7 meV, so r²SCAN then relaxed the other. Longer repeats and other packings weren't searched, so it needn't be the lowest form, and a real film might reconstruct or break up. r²SCAN's relaxation has 0.1 eV of smearing, and k-points that span 40 Å or more. With those it also tried a start with parallel moments and one with mixed signs. No moment of 0.1 μB stayed that lowers the cell by 3 meV, so the final runs start with no spin.", "tests": "Our sums gave free electrons' exact conductance within 1% in one, two and three dimensions, but they can miscount at a node or a small gap, usually upwards, unless the mesh there is very fine. Several metals' bulk conductances are within about 1% of those that a second code, our DFT code, gave by another method, and CoSi's and CuAl2's within 3%. A finer mesh moved most tested bulks' by at most about 1%. In seven films, of Cu, Ru, Mo, NiAl, MoP, CoSi and NbAs, a cutoff of 600 eV, 5 Å more vacuum, denser k-points or a finer mesh for the bands moved r²SCAN's conductance by at most 1.1%, its excess energy by 0.4% and its work function by 0.03 eV (0.7%). ", "lab_check": "The conductance hasn't been checked against measurements. The work functions missed our check, on 24 clean faces of ten elements, in films of 1.5 nm or more, against Derry, Kern and Worth's recommended values (as arXiv:1902.07811 quotes them). On average r²SCAN's were 0.28 eV (5.9%) off, PBEsol's 0.20 eV (4.2%) and RPBE's 0.41 eV (8.7%), mostly too low, where our mark was 5%. Their changes between faces were 38 to 43% off, against a mark of 35%, though about 89% had the right sign.", "results": {"r²SCAN": {"ballistic_conductance_along": {"[010]": {"in_quanta_of_2e2_over_h_per_nm_of_width": 12.0, "per_area_of_the_cross_section_per_fOhm_m2": 0.79, "the_bulk's_per_fOhm_m2": 0.879, "over_the_bulk's": 0.899, "quanta_with_the_chemical_potential_shifted_by_eV": {"-0.2": 11.2, "-0.1": 12.5, "+0.1": 12.0, "+0.2": 11.6}, "conductivity_over_the_bulk's_if_all_states_had_one_lifetime": 0.755}, "[100]": {"in_quanta_of_2e2_over_h_per_nm_of_width": 8.74, "per_area_of_the_cross_section_per_fOhm_m2": 0.574, "the_bulk's_per_fOhm_m2": 0.879, "over_the_bulk's": 0.653, "quanta_with_the_chemical_potential_shifted_by_eV": {"-0.2": 9.74, "-0.1": 9.31, "+0.1": 8.57, "+0.2": 7.83}, "conductivity_over_the_bulk's_if_all_states_had_one_lifetime": 0.47}}, "density_of_states_at_the_chemical_potential_per_eV_and_atom_of_the_conductor": 0.58, "the_bulk's_density_of_states": 0.504, "work_function_eV": 3.93, "excess_energy_eV_per_atom": 0.287, "excess_energy_per_nominal_surface_J_m2": 2.24}, "PBEsol": {"lengths_scaled_by": 0.9955, "ballistic_conductance_along": {"[010]": {"in_quanta_of_2e2_over_h_per_nm_of_width": 12.3, "per_area_of_the_cross_section_per_fOhm_m2": 0.813, "the_bulk's_per_fOhm_m2": 0.917, "over_the_bulk's": 0.886, "quanta_with_the_chemical_potential_shifted_by_eV": {"-0.2": 11.4, "-0.1": 13.0, "+0.1": 12.2, "+0.2": 11.8}, "conductivity_over_the_bulk's_if_all_states_had_one_lifetime": 0.724}, "[100]": {"in_quanta_of_2e2_over_h_per_nm_of_width": 8.91, "per_area_of_the_cross_section_per_fOhm_m2": 0.588, "the_bulk's_per_fOhm_m2": 0.917, "over_the_bulk's": 0.641, "quanta_with_the_chemical_potential_shifted_by_eV": {"-0.2": 9.11, "-0.1": 9.35, "+0.1": 8.34, "+0.2": 7.93}, "conductivity_over_the_bulk's_if_all_states_had_one_lifetime": 0.451}}, "density_of_states_at_the_chemical_potential_per_eV_and_atom_of_the_conductor": 0.594, "the_bulk's_density_of_states": 0.529, "work_function_eV": 4.13, "excess_energy_eV_per_atom": 0.295, "excess_energy_per_nominal_surface_J_m2": 2.32}, "RPBE": {"lengths_scaled_by": 1.0084, "ballistic_conductance_along": {"[010]": {"in_quanta_of_2e2_over_h_per_nm_of_width": 12.1, "per_area_of_the_cross_section_per_fOhm_m2": 0.786, "the_bulk's_per_fOhm_m2": 0.883, "over_the_bulk's": 0.89, "quanta_with_the_chemical_potential_shifted_by_eV": {"-0.2": 11.0, "-0.1": 12.6, "+0.1": 12.1, "+0.2": 11.7}, "conductivity_over_the_bulk's_if_all_states_had_one_lifetime": 0.732}, "[100]": {"in_quanta_of_2e2_over_h_per_nm_of_width": 8.67, "per_area_of_the_cross_section_per_fOhm_m2": 0.565, "the_bulk's_per_fOhm_m2": 0.883, "over_the_bulk's": 0.64, "quanta_with_the_chemical_potential_shifted_by_eV": {"-0.2": 9.2, "-0.1": 9.16, "+0.1": 8.09, "+0.2": 7.85}, "conductivity_over_the_bulk's_if_all_states_had_one_lifetime": 0.449}}, "density_of_states_at_the_chemical_potential_per_eV_and_atom_of_the_conductor": 0.626, "the_bulk's_density_of_states": 0.553, "work_function_eV": 3.85, "excess_energy_eV_per_atom": 0.236, "excess_energy_per_nominal_surface_J_m2": 1.81}, "PBEsol+SOC": {"lengths_scaled_by": 0.9955, "ballistic_conductance_along": {"[010]": {"in_quanta_of_2e2_over_h_per_nm_of_width": 11.3, "per_area_of_the_cross_section_per_fOhm_m2": 0.746, "the_bulk's_per_fOhm_m2": 0.89, "over_the_bulk's": 0.838, "quanta_with_the_chemical_potential_shifted_by_eV": {"-0.2": 10.3, "-0.1": 11.2, "+0.1": 10.7, "+0.2": 10.3}, "conductivity_over_the_bulk's_if_all_states_had_one_lifetime": 0.666}, "[100]": {"in_quanta_of_2e2_over_h_per_nm_of_width": 7.97, "per_area_of_the_cross_section_per_fOhm_m2": 0.526, "the_bulk's_per_fOhm_m2": 0.89, "over_the_bulk's": 0.591, "quanta_with_the_chemical_potential_shifted_by_eV": {"-0.2": 8.41, "-0.1": 8.17, "+0.1": 7.2, "+0.2": 7.64}, "conductivity_over_the_bulk's_if_all_states_had_one_lifetime": 0.382}}, "density_of_states_at_the_chemical_potential_per_eV_and_atom_of_the_conductor": 0.646, "the_bulk's_density_of_states": 0.569}}, "agreement_on_the_conductance_per_area": {"[010]": {"range_across_methods_as_percent_of_their_mean": 9, "it_is": "below the bulk's in every method"}, "[100]": {"range_across_methods_as_percent_of_their_mean": 11, "it_is": "below the bulk's in every method"}}, "inside_the_film": {"about": "In r²SCAN. The shares of the conductance along [010] weigh each state by its projections on the atoms' spheres, which favour d orbitals.", "layers": 18, "spacings_of_the_top_layers_in_the_bulk_and_here_A": [[0.147, -0.254], [0.147, 0.35], [1.671, 1.618]], "percent_of_the_conductance_by_layer_from_the_top": [["W", 8.8], ["N", 0.7], ["W", 9.4], ["W", 4.4], ["N", 1.2], ["W", 8.7], ["W", 8.8], ["N", 1.1], ["W", 7.0], ["W", 7.0], ["N", 1.1], ["W", 8.8], ["W", 8.7], ["N", 1.2], ["W", 4.4], ["W", 9.4], ["N", 0.7], ["W", 8.7]]}, "structure_in_r²SCAN": {"repeat_A": [[4.2964, 0.0, 0.0], [0.0, 4.2964, 0.0]], "currents'_directions": {"[010]": [1.0, 0.0, 0.0], "[100]": [0.0, -1.0, 0.0]}, "atoms_A": [["W", 2.148, 0.0, 7.595], ["N", 0.0, 0.0, 7.341], ["W", 0.0, 2.148, 7.691], ["W", 2.148, 2.148, 9.309], ["N", 2.148, 0.0, 9.639], ["W", 0.0, 0.0, 9.535], ["W", 0.0, 2.148, 11.486], ["N", 2.148, 2.148, 11.474], ["W", 2.148, 0.0, 11.753], ["W", 0.0, 0.0, 13.347], ["N", 0.0, 2.148, 13.626], ["W", 2.148, 2.148, 13.614], ["W", 2.148, 0.0, 15.565], ["N", 0.0, 0.0, 15.461], ["W", 0.0, 2.148, 15.791], ["W", 2.148, 2.148, 17.409], ["N", 2.148, 0.0, 17.759], ["W", 0.0, 0.0, 17.505]]}, "run_times": ["r²SCAN relaxation of a bulk crystal, in VASP, 2 runs (6 atoms): 112 to 322 s each on 16 vCPUs (AMD EPYC).", "r²SCAN bands of a bulk crystal, in VASP (6 atoms): 611 s on 32 vCPUs (AMD EPYC).", "PBEsol relaxation of a bulk crystal, in VASP, 2 runs (6 atoms): 56 to 221 s each on 16 vCPUs (AMD EPYC).", "PBEsol bands of a bulk crystal, in VASP (6 atoms): 318 s on 32 vCPUs (AMD EPYC).", "RPBE relaxation of a bulk crystal, in VASP, 2 runs (6 atoms): 102 to 159 s each on 16 vCPUs (AMD EPYC).", "RPBE bands of a bulk crystal, in VASP (6 atoms): 230 s on 32 vCPUs (AMD EPYC).", "PBEsol bands with spin–orbit coupling of a bulk crystal, in VASP (6 atoms): 969 s on 32 vCPUs (AMD EPYC).", "PBEsol relaxation of a film, in VASP, 2 runs (18 atoms): 671 to 819 s each on 16 vCPUs (AMD EPYC, Intel Xeon).", "r²SCAN relaxation of a film, in VASP (18 atoms): 3,628 s on 16 vCPUs (AMD EPYC).", "r²SCAN single point of a film, in VASP, 2 runs (18 atoms): 1,378 to 1,586 s each on 16 vCPUs (AMD EPYC).", "r²SCAN bands of a film, in VASP (18 atoms): 1,822 s on 16 vCPUs (AMD EPYC).", "r²SCAN single point of a bulk crystal, in VASP (6 atoms): 214 s on 16 vCPUs (AMD EPYC).", "PBEsol bands of a film, in VASP (18 atoms): 1,276 s on 16 vCPUs (AMD EPYC).", "PBEsol single point of a bulk crystal, in VASP (6 atoms): 114 s on 16 vCPUs (AMD EPYC).", "RPBE bands of a film, in VASP (18 atoms): 1,788 s on 16 vCPUs (AMD EPYC).", "RPBE single point of a bulk crystal, in VASP (6 atoms): 112 s on 16 vCPUs (AMD EPYC).", "PBEsol bands with spin–orbit coupling of a film, in VASP (18 atoms): 4,760 s on 16 vCPUs (AMD EPYC)."]}